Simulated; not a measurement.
{"formula": "ZrNBr", "space_group": "R-3m", "property": "point defect", "of": {"defect": "V on Zr's site"}, "method": {"name": "HSE06 supercell at one k-point, with the atoms held where r²SCAN+rVV10 left them after a search in PBEsol, and corrected for its size", "program": "VASP 6.6.1, with our DFT code for the band gap and the permittivities, and pydefect 0.10.1 for the correction", "known_error": "Twelve levels of V to Ni in five semiconductors, none an oxide or halide, lay 0.2 eV too near the valence band on average and up to 0.75."}, "notes": ["Charges from +1 to −1 were calculated, in a supercell of 48 atoms whose images lie 9.6 Å apart. There, at one mean-value k-point, away from Γ, VASP relaxed 15 defect structures with PBEsol, and then, with r²SCAN+rVV10, the best at each charge that the defect held. A relaxation stops, often at its first step in the second functional, once it is predicted to gain under 4 meV more in the first or 8 meV in the second, and that gain is counted. One that runs out of steps may have up to 50 meV left. The size correction (after Kumagai and Oba) uses a static permittivity of 5.9 to 14.4 by axis.", "VASP then ran HSE06 on four of the defect's structures and on the perfect cell, with the atoms held. Those are the states that were stable in r²SCAN or might become so, with any other spin that lay lowest in PBEsol but that neither of the two could hold, and the hybrid hasn't tested any other charge. The valence-band top is the perfect cell's highest level, moved by r²SCAN's step from its k-point to the true top, and the gap of 2.4 eV is HSE06's by our DFT code.", "Where V has a partly filled d or f shell, its levels are less sure, since its structures and spins come from semilocal functionals, and a hybrid too can misplace such a shell.", "Only the nearest neighbours are listed, so longer bonds may be left out.", "The remaining notes are on the crystal's structure and ground state.", "The gap in r²SCAN+rVV10 is typically 20 to 30% too narrow, by our tests."], "caution": "Some of these results are doubtful; see the notes after them.", "values": {"host_band_gap_eV": 2.37, "stable_charges": [1, 0, -1], "transition_levels": [{"charges": "+1/0", "above_valence_band_eV": 1.23, "below_conduction_band_eV": 1.13}, {"charges": "0/-1", "above_valence_band_eV": 1.36, "below_conduction_band_eV": 1.0}]}, "structure": {"cell": {"a": 3.641, "c": 29.342}, "sites": [["Zr", "6c", 0, 0, 0.1224], ["N", "6c", 0, 0, 0.1961], ["Br", "6c", 0, 0, 0.3884]], "relaxed_in": "r²SCAN+rVV10", "starting_structure": "a calculated one from the Materials Project"}, "ground_state": {"method": "r²SCAN+rVV10", "program": "our DFT code", "energy_above_hull_meV_per_atom": 0, "magnetic_order": "none"}, "notes_on_the_results": {"notes": ["As the Fermi level rises through the gap, the defect's charge goes from +1 to 0, then −1. (+1/0) lies 1.23 eV above the valence-band top and 1.13 eV below the conduction-band bottom. (0/−1) lies 1.36 eV above the valence-band top and 1.00 eV below the conduction-band bottom.", "Counting from the valence-band top, the study from r²SCAN+rVV10's energies, in the same gap, has (+1/0) at 1.57 eV; (0/−1) at 1.60 eV.", "At a charge of +1, it has 4 N at 1.82 to 1.87 Å, where Zr had 4 N at 2.15 Å and 3 Br at 2.89 Å (of which 3 Br are now 3.30 to 3.32 Å away), and lies 0.5 Å off the site. At a charge of 0, with one unpaired electron and 90% of the atoms' spin on one V, it has 4 N at 1.91 to 2.03 Å, where Zr had 4 N at 2.15 Å and 3 Br at 2.89 Å (of which 3 Br are now 3.11 to 3.13 Å away), and lies 0.3 Å off the site. At a charge of −1, with two unpaired electrons and 93% of the atoms' spin on one V, it has 4 N at 2.09 Å and 3 Br at 2.92 Å, where Zr had 4 N at 2.15 Å and 3 Br at 2.89 Å.", "The charge 0 is stable by only 0.07 eV, which is within this method's error, so it may not be stable at all."]}, "run_times": {"this_property": ["Our DFT code, r²SCAN single point, 2 runs (6 atoms): 6 s (100 k-points) and 9 s (432 k-points) on 4 vCPUs (AMD EPYC).", "Our DFT code, r²SCAN single point with band energies, 2 runs (6 atoms, 100 k-points): 7 s (bands at 33 k-points) and 8 s (bands at 81 k-points) on 4 vCPUs (AMD EPYC).", "Our DFT code, HSE06 single point with band energies (6 atoms, 100 k-points, bands at 1 k-point): 21 s on 16 vCPUs (AMD EPYC).", "Our DFT code, r²SCAN single point with band energies (6 atoms, 169 k-points, bands at 4 k-points): 6 s on 4 vCPUs (AMD EPYC).", "Our DFT code, r²SCAN DFPT Γ-point phonons, permittivity and Born charges with their ground state (6 atoms, 169 k-points, further k-points of its own for the field's response): 14 s on 16 vCPUs (AMD EPYC).", "pydefect, finite-size charge corrections, 19 runs: 2 to 3 s each on 4 vCPUs, summing to 41 s.", "Its runs, timed or not, include those on the perfect crystal, and the semilocal search for the defect's structures."]}}